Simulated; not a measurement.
{"formula": "Co2N", "space_group": "Pnnm", "property": "shifts of the vibrations at Γ with pressure", "method": {"name": "harmonic modes at Γ, from force constants by displacements in r²SCAN, in cells with 2% less and more volume, with the shape and atoms relaxed, in the same magnetic order", "program": "The DFT code, with our own scripts for the modes and their slopes", "known_error": "In our only test on a metal, Sb, the slope was nearly twice the measured one, while in 14 insulators without moments, half of 62 measured slopes, all under 10 cm⁻¹ per GPa, were met within 0.4."}, "notes": ["A Grüneisen parameter is −d ln ν/d ln V, and a slope is that times the frequency over the bulk modulus, both at zero pressure and 0 K.", "In our tests, two codes' Grüneisen parameters differed by up to 0.15 for lines above 170 cm⁻¹, and mostly by up to 0.4 for those from 90 to 150, and none under 90 was compared. For a line near 90 cm⁻¹ that pressure softens fast, they were −5.9 and −4.4.", "The magnetic order lowers the symmetry, and so splits some lines. Their means are given.", "The k-points can move a metal's low modes far: in our tests a denser mesh raised one by half in one metal, and made a large imaginary one real in another.", "The remaining notes are on the crystal's structure and ground state.", "r²SCAN can give a metal moments that are too large, or that the real one lacks, and can choose the wrong order.", "r²SCAN puts the magnetic metals Cr, Fe and Co too low in energy beside many of their compounds, so this crystal's energy above the hull may be too high."], "caution": "Some of these results are doubtful; see the notes after them.", "structure": {"cell": {"a": 4.297, "b": 4.575, "c": 2.796}, "sites": [["Co", "4g", 0.2603, 0.3274, 0], ["N", "2a", 0, 0, 0]], "relaxed_in": "r²SCAN", "starting_structure": "a measured one from the Crystallography Open Database"}, "values": {"highest_mode_slope_cm-1_per_GPa": 3.9, "highest_mode_gruneisen_parameter": 1.34, "least_gruneisen_parameter_of_modes_from_50_cm-1": 1.24, "modes": [{"frequency_cm-1": 97, "symmetry": "Ag", "allowed_in": "Raman", "gruneisen_parameter": 2.9, "slope_cm-1_per_GPa": 1.4, "kinetic_energy_and_motion": "Co 100%"}, {"frequency_cm-1": 192, "symmetry": "B3u", "allowed_in": "infrared", "gruneisen_parameter": 1.24, "slope_cm-1_per_GPa": 1.2, "kinetic_energy_and_motion": "Co 92%"}, {"frequency_cm-1": 197, "symmetry": "B1g", "allowed_in": "Raman", "gruneisen_parameter": 2.22, "slope_cm-1_per_GPa": 2.2, "kinetic_energy_and_motion": "Co 100%"}, {"frequency_cm-1": 199, "symmetry": "B2g", "allowed_in": "Raman", "gruneisen_parameter": 2.09, "slope_cm-1_per_GPa": 2.1, "kinetic_energy_and_motion": "Co 100%"}, {"frequency_cm-1": 200, "symmetry": "Au", "allowed_in": "neither Raman nor infrared", "gruneisen_parameter": 1.6, "slope_cm-1_per_GPa": 1.6, "kinetic_energy_and_motion": "Co 93%"}, {"frequency_cm-1": 207, "symmetry": "B3g", "allowed_in": "Raman", "gruneisen_parameter": 2.59, "slope_cm-1_per_GPa": 2.7, "kinetic_energy_and_motion": "Co 100%"}, {"frequency_cm-1": 211, "symmetry": "Ag", "allowed_in": "Raman", "gruneisen_parameter": 2.59, "slope_cm-1_per_GPa": 2.8, "kinetic_energy_and_motion": "Co 100%"}, {"frequency_cm-1": 212, "symmetry": "B2u", "allowed_in": "infrared", "gruneisen_parameter": 1.45, "slope_cm-1_per_GPa": 1.6, "kinetic_energy_and_motion": "Co 94%"}, {"frequency_cm-1": 355, "symmetry": "B1g", "allowed_in": "Raman", "gruneisen_parameter": 1.77, "slope_cm-1_per_GPa": 3.2, "kinetic_energy_and_motion": "Co 100%"}, {"frequency_cm-1": 455, "symmetry": "B3u", "allowed_in": "infrared", "gruneisen_parameter": 2.04, "slope_cm-1_per_GPa": 4.7, "kinetic_energy_and_motion": "N 89%; stretches Co–N"}, {"frequency_cm-1": 500, "symmetry": "Au", "allowed_in": "neither Raman nor infrared", "gruneisen_parameter": 1.98, "slope_cm-1_per_GPa": 5.0, "kinetic_energy_and_motion": "N 93%; stretches Co–N"}, {"frequency_cm-1": 503, "symmetry": "B1u", "allowed_in": "infrared", "gruneisen_parameter": 2.26, "slope_cm-1_per_GPa": 5.8, "kinetic_energy_and_motion": "N 89%; stretches Co–N"}, {"frequency_cm-1": 503, "symmetry": "B2u", "allowed_in": "infrared", "gruneisen_parameter": 1.79, "slope_cm-1_per_GPa": 4.6, "kinetic_energy_and_motion": "N 88%; stretches Co–N"}, {"frequency_cm-1": 574, "symmetry": "B2u", "allowed_in": "infrared", "gruneisen_parameter": 1.51, "slope_cm-1_per_GPa": 4.4, "kinetic_energy_and_motion": "N 96%; stretches Co–N"}, {"frequency_cm-1": 580, "symmetry": "B3u", "allowed_in": "infrared", "gruneisen_parameter": 1.34, "slope_cm-1_per_GPa": 3.9, "kinetic_energy_and_motion": "N 93%; stretches Co–N"}], "bulk_modulus_GPa": 197, "percent_change_of_axes_for_1_percent_of_volume": {"a": 0.36, "b": 0.3, "c": 0.34}}, "ground_state": {"method": "r²SCAN", "program": "dft", "energy_above_hull_meV_per_atom": 197, "magnetic_order": "antiferromagnetic"}, "notes_on_the_results": {"notes": ["If it's really a metal, free electrons largely hide the infrared lines.", "A separate calculation of its harmonic spectrum, by frozen waves, found no imaginary mode at its own wavevectors.", "The remaining notes are on the crystal's structure and ground state.", "In its magnetic order, a distortion shifts atoms by up to 0.01 Å, which is averaged out in the structure that is given."]}, "run_times": {"this_property": ["r²SCAN relaxation in a fixed cell, 6 runs (12 atoms, 768 k-points, spin-polarised): from 20 s (1 step) to 56 s (4 steps) on 16 vCPUs (AMD EPYC), summing to 3.8 min.", "r²SCAN finite-difference Γ-point phonons with their ground state, 3 runs (12 atoms, 768 k-points, spin-polarised): 45 to 62 min each on 16 vCPUs (AMD EPYC), summing to 2.6 h.", "Together these used 43 vCPU-hours."]}}